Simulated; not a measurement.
{"formula": "AgMgGaSe3", "space_group": "Cm", "property": "lattice thermal conductivity", "of": {"temperature_K": 600}, "method": {"name": "the phonons' Boltzmann equation with three-phonon, four-phonon and isotope scattering, and wave-like tunnelling between branches, on forces from r²SCAN+rVV10", "program": "The DFT code, phono3py 4.13 and FourPhonon 1.3, with our own scripts for the force constants", "known_error": "In our tests near 300 K, some in PBEsol, crystals that were too anharmonic for this method or had imaginary modes came out at 0.3 to 4 times the measured value."}, "notes": ["The crystal is taken as perfectly ordered, and any mixing of its elements on one kind of site, as in a solid solution, would usually lower the conductivity, and greatly if their masses differ widely.", "An element's sites are numbered in the order in which the structure lists them.", "Wavevectors q are in the reciprocal axes of the conventional cell.", "The remaining notes are on the crystal's structure and ground state.", "r²SCAN+rVV10 puts Cu's and Ag's filled d levels too high, so such a compound's gap is typically 0.6 to 1.1 eV too narrow, and can close."], "caution": "Some of these results are doubtful; see the notes after them.", "structure": {"cell": {"a": 13.7, "b": 4.051, "c": 6.013, "beta": 115.65}, "sites": [["Ag", "2a", 0, 0, 0], ["Mg", "2a", 0.3271, 0, 0.3167], ["Ga", "2a", 0.6588, 0, 0.6695], ["Se", "2a", 0.1665, 0, 0.4377], ["Se", "2a", 0.4977, 0, 0.7179], ["Se", "2a", 0.8182, 0, 0.0538]], "relaxed_in": "r²SCAN+rVV10", "starting_structure": "a calculated one, made by putting other elements into a structure from the Materials Project or the Crystallography Open Database and relaxing it with the learned potential PET-OMat"}, "values": {"conductivity_W_per_m_K": null}, "ground_state": {"method": "r²SCAN+rVV10", "program": "dft", "energy_above_hull_meV_per_atom": 37, "magnetic_order": "none"}, "notes_on_the_results": {"notes": ["The conductivity isn't settled, since in displacements as large as thermal motion's at 600 K the cubic forces are 30.8% of the harmonic ones, and we trust force constants of the lattice at rest only up to 30%. The fitted force constants give no imaginary phonon.", "Its phonons' widths are on average 9.3% of their frequencies, where we trust this perturbation theory only up to 8%. Without four-phonon scattering, whose calculated rates are unsure once they are so high, the mean width would be 5.1%. The solution itself came to 0.72 W/(m K), as a mean over directions. That and the figures below may be far off, and count as no values. In our tests, crystals that were too anharmonic mostly came out at 0.4 to 0.9 times their measured conductivities, but CuI at 4 times. The force constants were fitted to the forces in 244 randomly displaced supercells, with Born charges found by perturbation theory with r²SCAN.", "By direction, the solution came to 0.59 W/(m K) along a, 0.94 along b and 0.60 along c, and its principal values are 0.58, 0.64 and 0.94. The lowest lies 24° from a.", "The heat capacity is 1.63 MJ/(m³ K). In displacements as large as classical thermal motion's, the cubic forces are 31% of the harmonic ones. The strongest bonds set that figure, which says little of a loosely held atom. Over all the modes, most of which carry little heat, the phonons' widths are on average 9.3% of their frequencies, and would be 5.1% without four-phonon scattering. Four-phonon collisions make 44% of the scattering of those that carry the heat.", "Half of the heat is carried by phonons below 33 cm⁻¹, and nine tenths below 109, in a spectrum that reaches 332. Half is carried by free paths of over 5.2 nm, in modes that hold 1.1% of the heat capacity. Half is carried by phonons that are faster than 1.8 km/s, and half by those that live longer than 3.1 ps. These medians follow whichever modes still carry the heat, so more scattering can raise them.", "By frequency, in steps of 20 cm⁻¹ from zero, the shares of the heat are 31, 23, 12, 12, 11, 3, 2, 1, 1 and 1%, with 5% above 200. By branch, counted from the lowest at each wavevector, the first 6 carry 13, 30, 13, 13, 6 and 9%, and the other 12 together 16%.", "These are the 8 modes with the largest shares of the heat on this mesh of 1,870 wavevectors, each with its number of equivalent wavevectors, its frequency, speed and lifetime, and their joint share: branch 2 at q = (1/5, 0, 0), ×2, 12 cm⁻¹, 2.2 km/s, 100 ps, 4.7%; branch 2 at q = (1/5, 0, −1/11), ×2, 11 cm⁻¹, 2.1 km/s, 83 ps, 3.6%; branch 2 at q = (0, 1/17, 0), ×2, 10 cm⁻¹, 2.1 km/s, 70 ps, 2.9%; branch 3 at q = (1/5, 0, −1/11), ×2, 23 cm⁻¹, 3.9 km/s, 16 ps, 2.4%; branch 3 at q = (0, 0, 1/11), ×2, 24 cm⁻¹, 4.2 km/s, 12 ps, 2.1%; branch 1 at q = (0, 0, 1/11), ×2, 10 cm⁻¹, 1.8 km/s, 66 ps, 2.1%; branch 2 at q = (0, 0, 1/11), ×2, 11 cm⁻¹, 1.9 km/s, 58 ps, 2.0%; branch 3 at q = (1/5, 0, 0), ×2, 22 cm⁻¹, 4.0 km/s, 13 ps, 2.0%. The modes nearest Γ also stand for the longer waves that the mesh misses, so their shares, and those of the lowest frequencies, depend on the mesh. The four-phonon rates are sampled at random, so the lifetime and share of a mode that is scattered mostly that way can be far off.", "It would be 78% higher without four-phonon scattering, the same with one isotope of each element, and 1% lower by relaxation times, which treat every collision as resisting the flow. Tunnelling between modes gives 22% of it, or 0.16 W/(m K), which is left out of the shares of the heat above. Our own correction for the longest sound waves, which phono3py's mesh samples poorly, gives 11% of the conductivity. In grains of 100 nm, whose walls scatter every phonon, it is 0.60 W/(m K), or 83% as much. Of the heat in those grains, tunnelling aside, half is carried below 49 cm⁻¹ and nine tenths below 129, and the lowest three branches carry 46%. With the bulk crystal's tunnelling, the conductivity within such a grain is 0.46 W/(m K) along a, 0.86 along b and 0.47 along c. Tunnelling isn't calculated again for the mean values without four-phonon scattering, with one isotope of each element and in grains, but is held at 0.16 W/(m K).", "By the fitted force constants, the lowest optical mode at Γ is 32 cm⁻¹, moving the atoms mostly along b, with 44% of its kinetic energy on Ag and 42% on Se (21% on Se3 and 13% on Se2); and the lowest mode of the waves that double the cell, at the zone-boundary point q = (1, 0, 0), is 16 cm⁻¹, moving the atoms mostly along b, with 49% of its kinetic energy on Ag and 42% on Se (24% on Se2). Under 40 cm⁻¹ the fit can be off by tens of cm⁻¹, and can hide a weak instability.", "At 600 K its phonons are strongly damped. Heat then also shifts their frequencies, which is left out, and can change the value by a third or more.", "A separate calculation of its harmonic spectrum, by frozen waves, found no imaginary mode at its own wavevectors."]}, "run_times": {"this_property": ["Drawing of randomly displaced supercells: 1 s on 4 vCPUs (AMD EPYC).", "r²SCAN+rVV10 single point, 86 runs: from 9 s (30 atoms, 12 k-points) to 27 s (30 atoms, 32 k-points) on 16 vCPUs (AMD EPYC), summing to 19 min.", "r²SCAN+rVV10 single point, 162 runs: from 13 s (18 atoms, 12 k-points) to 38 s (30 atoms, 8 k-points) on 4 vCPUs (AMD EPYC), summing to 64 min.", "r²SCAN DFPT permittivity and Born charges with their ground state (6 atoms, 144 k-points, further k-points of its own for the field's response): 74 s on 4 vCPUs (AMD EPYC).", "phono3py and FourPhonon, phonon Boltzmann transport with three-phonon scattering and randomly sampled four-phonon processes, after a fit of force constants to given forces (6 atoms, 1,870 three-phonon q-points): 6.5 min on 16 vCPUs (AMD EPYC).", "Together these used 11 vCPU-hours."]}}